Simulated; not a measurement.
{"formula": "Ba5Ga6H2", "space_group": "P-3c1", "property": "orbital make-up of the electronic states", "method": {"name": "r²SCAN, with Löwdin's projections of the states", "program": "our DFT code", "known_error": "In our tests on 61 crystals, our DFT code and VASP agreed within 0.05 eV on a centre and 1 point on a share nine times in ten, but another choice of orbitals often changes a share by 10 to 60% of itself, and typically moves a centre by 0.1 eV, or by 0.3 for an early metal's d and 0.7 for a metal's p."}, "notes": ["Our DFT code projects the states on free atoms' orbitals, made orthogonal by Löwdin's method, and our own script averages over energy, so counts and shares are approximate.", "A shell's centre is the mean energy of the middle 80% of its filled states, over all its element's atoms, and its marks are the means around their 10% and 90% points. Its count includes its share of the bonds, so a formally empty shell has one too.", "Energies are from the valence-band top, and states are counted down to −12 eV, or −17 for Ba 5p, Ga 4s and Ga 4p. A shell may have gaps between its marks, so its centre is a mean and needn't be a level. Weight in a distant band can pull a mark far out, and the centre too.", "The shares of the highest filled and the lowest empty state are means over any states that are degenerate with them. Those within 0.3 eV can differ, since a flatter band nearby can outweigh that state.", "The rest of the states lies in shells that aren't named, such as most elements' outer s, or in no orbital, as between the atoms. Most metals' empty p shells aren't projected on, so their neighbours' counts and shares take in part of that weight.", "The empty d shell of Ba is projected on for the shares, and not for the counts.", "The d shell of Ba is wide enough to take in part of the neighbours' states, so its weight in the filled states can be too high.", "These states are calculated without spin–orbit coupling, which would split Ba 5p."], "values": {"filled_shells": {"Ba 5p": {"electrons_per_atom": 6.0, "centre_eV": -13.97, "lower_mark_eV": -14.2, "upper_mark_eV": -13.8}, "Ga 4s": {"electrons_per_atom": 1.3, "centre_eV": -5.32, "lower_mark_eV": -9.2, "upper_mark_eV": -2.4}, "Ga 4p": {"electrons_per_atom": 2.5, "centre_eV": -2.11, "lower_mark_eV": -7.9, "upper_mark_eV": -0.5}, "H 1s": {"electrons_per_atom": 1.6, "centre_eV": -3.45, "lower_mark_eV": -3.9, "upper_mark_eV": -2.7}}, "shares_within_0.3_eV_of_the_valence_band_top_percent": {"Ga 4p": 61, "Ba 5d": 27, "Ga 4s": 6, "the rest": 6}, "shares_within_0.3_eV_of_the_conduction_band_bottom_percent": {"Ba 5d": 63, "Ga 4p": 23, "Ga 4s": 5, "the rest": 9}, "shares_of_the_highest_filled_state_percent": {"Ga 4p": 66, "Ba 5d": 19, "Ga 4s": 9, "the rest": 5}, "shares_of_the_lowest_empty_state_percent": {"Ba 5d": 62, "Ga 4p": 22, "Ga 4s": 6, "the rest": 10}}, "structure": {"cell": {"a": 7.78, "c": 14.472}, "sites": [["Ba", "4d", "1/3", "2/3", 0.018], ["Ba", "6f", 0.3528, 0, 0.25], ["Ga", "12g", 0.0167, 0.2066, 0.9237], ["H", "4d", "1/3", "2/3", 0.2034]], "relaxed_in": "r²SCAN", "starting_structure": "a calculated one from the Materials Project"}, "ground_state": {"method": "r²SCAN", "program": "our DFT code", "energy_above_hull_meV_per_atom": 0, "magnetic_order": "none"}, "notes_on_the_results": {"notes": ["The highest energy at which Ba 5p holds most of the states is −13.72 eV, and the next band begins 4.10 eV above that.", "The remaining notes are on the crystal's structure and ground state.", "The crystal's relaxation began in space group P3c1 with 26 atoms in the primitive cell, and ended within 0.03 Å of the higher symmetry of space group P-3c1.", "At its size, the gap in r²SCAN is typically 20 to 40% too narrow, by our tests, and can be under half the real one."]}, "run_times": {"this_property": ["Our DFT code, r²SCAN single point with density of states, 2 runs (26 atoms, 75 k-points, 324-point k-mesh for the density of states): 56 to 73 s each on 16 vCPUs (AMD EPYC).", "Of these, the runs added for the analysis of the shells (methods run: r²SCAN) used 19 vCPU-minutes.", "Of these, the runs added for the analysis of the band edges (methods run: r²SCAN) used 15 vCPU-minutes.", "A calculation may also rest on runs that weren't added for it."]}}